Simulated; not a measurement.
{"step": "Ni(CH2CHCH2)(Cp)* → Ni(CH2CHCH)(Cp)* + H*", "covered_by": "I*, 5 in the cell, or 4.3 a nm²", "abbreviations": {"Cp": "cyclopentadienyl, C5H5"}, "face": "NiSi(111)", "about": "Part of a network of reactions for the thermal atomic layer deposition of NiSi on itself. The slab was cut from the crystal at rev-vdW-DF2's lattice (a = 5.156, b = 3.364, c = 5.600 Å), and is 8.2 Å thick, with its lowest 57% of atoms held and Ni and Si outermost. In rev-vdW-DF2 it had the lowest surface energy, by only 1 to 3%, of 39 endings of 9 low-index faces that aren't polar, each in its smallest cell, at chemical potentials midway between those of the film's equilibria with its two neighbouring solids. In rev-vdW-DF2's tests of this slab with Cl, CO and an adatom, a finer k-mesh than the energies' moved an energy of adsorption by up to 0.01 eV (0.8%), a wider cell (where the site was the same) by 0.009 eV (0.7%), and more held layers by 0.03 eV (2.3%), where the percentages are of those energies' mean size.", "method": "Plane-wave PAW DFT in our DFT code. rev-vdW-DF2 made the structures and vibrations, from starts that learned potentials proposed, and r²SCAN+rVV10, optB88-vdW and RPBE are single points on those structures. optB88-vdW is close kin to rev-vdW-DF2, so their agreement shows little. RPBE has no dispersion, so it binds large fragments too weakly, to the slab and to each other. A star marks what is adsorbed. Energies are electronic, with no zero-point energy unless they say so. PET-MAD ran with D3 dispersion. The slab is Ni42Si48, with its lowest 51 atoms held, in a cell of 1.16 nm² by 27.5 Å, with a dipole correction. Its k-mesh is 2×2 shifted for structures and 3×3 shifted for energies, which are extrapolated from a Gaussian smearing of 0.2 eV. Each energy had a search for lower electronic states. rev-vdW-DF2's also tested for a magnet, and the other methods have spin only where it found one. In a bond or a structure the slab's atoms are marked (s) and the layer's (l), and z is from the slab's highest atom under the layer alone. Atoms count as bonded within 1.22 times the sum of their covalent radii plus 0.1 Å, and hollows of different stacking aren't told apart. Wavenumbers are with the slab held still, so by the reduced mass the stretch of a bond to one of its atoms is too low, by up to about half where that atom is much the lighter. The layer is held still too, so the stretch of a heavy atom's bond to one of its light atoms can be several times too low. The layer's copies are spectators, and whatever the equation names is added to them. Every structure has that same count, which stay whole on the slab but are arranged anew, and its energy is taken against the layer alone, as its own search arranged it, which needn't be the lowest way. What is added can squeeze the spectators into the rest of a small cell, which can cost more than on a wide face at this coverage. Only a metal atom that is added, bare or in a complex, may bond to spectators, and not if one of its ligands is their like. Any other bond to one counts as another species, and so as another step. Whether such a layer would form, or last at a process's temperature, isn't tested here. Each reactant and product is at its lowest found, in a cell of its own with the whole layer. But Ni(CH2CHCH2)(Cp)* was sought by landing the free molecule, so a lower form may lie behind a barrier. A path may pass through such a form, and the values still count from the given one.", "the_layer_alone_in_rev-vdW-DF2": {"copies_by_their_bonds": {"I to 1 Ni and 1 Si": 3, "I to 1 Si": 2}}, "search": "The learned potential PET-MAD began 18 scans and 40 guesses with the bonds half made, tried tops in 64 further arrangements of the spectators, and refined the lowest. A further search put DFT's top on the clean face among the spectators. DFT tried only the lowest few paths, and a lower one may exist. Moves between sites, of the spectators too, are taken to be faster than the step.", "known_errors": ["Against 15 barriers of small molecules on Ru, Rh, Ir and NiAl, derived from measurements (three are those of functionals that match molecular beams, one of them RPBE), the mean absolute error was 0.41 eV (46% of the mean size) in rev-vdW-DF2, 0.50 (55%) in r²SCAN+rVV10, 0.35 (39%) in optB88-vdW and 0.16 (18%) in RPBE. On average rev-vdW-DF2 put the 7 from the gas 0.56 eV (77%) too low, the 5 splittings on the surface 0.29 eV (31%) too low and the 3 recombinations 0.28 eV (22%) too high. In rev-vdW-DF2, 29 differences between them of over 0.2 eV (0.87 on average) were 58% off, and 86% had the right sign. So rev-vdW-DF2 missed our pass mark (0.2 eV and 25%, with differences under 50% off and 85% right in sign). RPBE met it. Trends between faces are barely tested. No measured case had a halogen, a precursor or a large ligand, or was on Mo or a silicide.", "In all 26 whole reactions that were checked against tabulated enthalpies (of metal halides, carbonyls and RuO₄), all four methods put the way from the gaseous precursor to the film too far uphill, by a mean 1.6 to 1.9 eV a molecule (47% to 57% of the mean size). Their spread doesn't show this error, and how it's shared among the steps is unknown.", "That check is of clean faces. Among spectators only two values were checked, water's binding among O on Ru and CO's barrier to burning among O on Rh (with 0.44 of a layer, against the measured 0.5), and the mean absolute error was 0.18 eV (20% of the mean size) in rev-vdW-DF2, 0.33 (37%) in r²SCAN+rVV10, 0.18 (21%) in optB88-vdW and 0.27 (30%) in RPBE. These are too few for a pass.", "A lower arrangement may exist. A fragment that is no step's reactant has seldom had such a start.", "Of 161 random states and tops on covered faces, a search twice as long from another seed found one lower by over 0.1 eV for 29 (18%), by 1.12 eV at most, and only a higher one for 25. It found one for 1 of the 2 that had none.", "In 14 random cases with no spin in the narrower cells, VASP's r²SCAN+rVV10 gave the saddles' heights over their two ends within 0.008 eV of this program's on average (1.0% of their mean size), and 0.04 eV at worst."], "outcome": "The top is a saddle that was converged on DFT's forces, with a negative curvature along its mode. DFT relaxations from its two sides gave the structures before and after it. Those could stop at 0.05 eV/Å, so either may be a shelf and no true minimum.", "top_above_the_reactants_eV": {"covered": {"rev-vdW-DF2": 1.05, "r²SCAN+rVV10": 1.11, "optB88-vdW": 1.07, "RPBE": 1.05, "range": "0.06 eV, 6% of their mean size (0.06 eV without RPBE)"}, "clean": {"rev-vdW-DF2": 1.24, "r²SCAN+rVV10": 1.25, "optB88-vdW": 1.41, "RPBE": 1.43}}, "top_above_the_free_molecule_eV": {"covered": {"rev-vdW-DF2": 0.2, "r²SCAN+rVV10": 0.12, "optB88-vdW": 0.04, "RPBE": 1.81, "range": "1.77 eV, 326% of their mean size (0.16 eV without RPBE)", "signs": "agree"}, "clean": {"rev-vdW-DF2": -0.68, "r²SCAN+rVV10": -0.9, "optB88-vdW": -0.63, "RPBE": 0.86}}, "rise_of_the_top_from_the_clean_face_eV": {"rev-vdW-DF2": 0.88, "r²SCAN+rVV10": 1.02, "optB88-vdW": 0.68, "RPBE": 0.96, "range": "0.34 eV, 38% of their mean size (0.34 eV without RPBE)", "signs": "agree"}, "rates": {"about": "By transition-state theory, at kT/h over the highest in free energy of the top and the two sides, with no tunnelling, diffusion or count of equivalent paths. Where two fragments meet, a constant is per site, and is to be multiplied by both coverages. The adsorbate's atoms vibrate harmonically on a rigid slab, with imaginary modes and those under 50 cm⁻¹ raised to that, which understates the entropy of what is loosely bound. They leave out the layer's own vibrations and the entropy of its arrangements. The products apart have no energy here, so no rise to them is counted.", "°C": [200, 300, 400], "forward": {"rev-vdW-DF2_zero_point_change_to_the_top_eV": -0.19, "rev-vdW-DF2_prefactor_over_the_top_at_300_°C_per_s": "2.3e+13", "log10_rate_constant_per_s": {"rev-vdW-DF2": [4.1, 5.8, 7.0], "r²SCAN+rVV10": [3.5, 5.3, 6.6], "optB88-vdW": [3.9, 5.6, 6.9], "RPBE": [4.2, 5.9, 7.1], "range": [0.7, 0.6, 0.5], "range_without_RPBE": [0.6, 0.5, 0.4]}}, "from_the_gas": {"about": "Of an ideal gas that is trapped at every collision, and then either leaves or takes this step, on 15 sites a nm². It assumes a free way to where the path begins, which may be a ready hole in the layer, so the real chance may be orders of magnitude lower.", "collisions_per_site_and_s_at_10_Pa": [6300.0, 5700.0, 5300.0], "log10_chance_per_collision_if_the_way_in_is_free": {"rev-vdW-DF2": [-6.3, -6.0, -5.7], "r²SCAN+rVV10": [-5.4, -5.3, -5.1], "optB88-vdW": [-4.6, -4.6, -4.5], "RPBE": [-23.5, -20.2, -17.8], "range": [18.9, 15.6, 13.3], "range_without_RPBE": [1.7, 1.4, 1.2]}}}, "in_rev-vdW-DF2": {"apart": {"Ni(CH2CHCH2)(Cp)*": "C to 1 Si; Ni to a spectator's I"}, "along_the_path": {"before": {"eV_against_the_top_on_the_structures_mesh": -1.04, "parting_C2–H4_Å": 1.1, "bonded": "C to 1 Si; Ni to a spectator's I"}, "top": {"eV_against_the_top_on_the_structures_mesh": 0.0, "parting_C2–H4_Å": 1.84, "bonded": "C to 1 Si; H to 1 Ni; Ni to a spectator's I"}, "after": {"eV_against_the_top_on_the_structures_mesh": -0.18, "parting_C2–H4_Å": 3.07, "bonded": "C to 1 Si; H to 1 Ni and 1 Si; Ni to a spectator's I"}}, "at_the_top": {"bonds_to_the_slab_Å": {"C2–Si(s)": [1.86], "H4–Ni(s)": [1.56]}, "own_bonds_Å": {"Ni1–C5": 2.16, "C2–C5": 1.41, "Ni1–C7": 1.98, "C5–C7": 1.42, "Ni1–C10": 2.15, "Ni1–C12": 2.2, "C10–C12": 1.42, "Ni1–C14": 2.1, "C12–C14": 1.42, "Ni1–C16": 2.09, "C14–C16": 1.45, "Ni1–C18": 2.14, "C10–C18": 1.45, "C16–C18": 1.41}, "bader_charge_e": -0.46, "bader_charges_e": {"Ni1": 0.56, "C2": -0.72, "C5": -0.07, "C7": -0.12, "C10": -0.11, "C12": -0.07, "C14": -0.11, "C16": -0.1, "C18": -0.1}, "work_function_eV": {"the_layer_alone": 4.87, "with_it": 4.08}, "wavenumbers_cm-1": "300i 42 55 58 102 108 128 193 218 245 260 283 307 323 381 473 492 549 558 641 746 763 769 783 805 811 838 879 901 922 939 971 980 1012 1036 1043 1111 1125 1196 1230 1246 1317 1333 1361 1395 1425 1434 1483 2998 3014 3017 3099 3123 3127 3141 3142 3156", "to_the_nearest_spectators_Å": ["Ni1–I(l) 2.54", "H13–I(l) 3.12", "H11–I(l) 3.31"], "structure_Å": "Ni1 0.00 0.00 3.76; C2 0.76 1.98 1.89; H3 1.68 2.17 2.46; H4 1.26 0.35 1.18; C5 -0.43 1.78 2.61; H6 -1.34 1.65 2.02; C7 -0.63 1.86 4.02; H8 -1.66 1.92 4.38; H9 0.10 2.40 4.63; C10 1.16 -1.80 3.96; H11 1.09 -2.65 3.28; C12 2.08 -0.72 3.84; H13 2.82 -0.60 3.05; C14 1.78 0.20 4.87; H15 2.28 1.15 5.04; C16 0.72 -0.35 5.69; H17 0.29 0.11 6.58; C18 0.35 -1.60 5.14; H19 -0.43 -2.26 5.49; Si(s) 0.95 2.02 0.04; Ni(s) 1.55 -0.25 -0.23; I(l) -1.71 -1.17 2.28; I(l) 5.88 -0.62 2.43; I(l) -0.51 -5.36 2.28"}}, "notes": ["Ni(CH2CHCH2)(Cp)* is bound differently on the clean face (Ni to 1 Si; C to 1 Si), so the two faces' values are of unlike states.", "The two faces' tops are bound in unlike ways, so their difference includes a change of path.", "In RPBE the reactant lies above the free molecule at this structure, so barriers and rates from that state mean little there."], "doubts": ["The barrier to getting through the layer from the gas has no estimate here, and may be what limits this step."], "run_times": ["a search for a fragment's layers with the learned potential PET-MAD (102 atoms): 2,554 s on 16 vCPUs (AMD EPYC).", "anneals by molecular dynamics, and relaxations with a learned potential, and not DFT (95 atoms): 76 s on one shared H100.", "relaxations with a learned potential, and not DFT (95 atoms): 1 s on one shared H100.", "rev-vdW-DF2 relaxation of a slab in our DFT code, 5 runs (95 atoms): 67 to 88 s each on 16 vCPUs (AMD EPYC).", "rev-vdW-DF2 single point on a slab in our DFT code, with a search for lower electronic states, 4 runs (95 to 114 atoms): 62 to 467 s each on 16 vCPUs (AMD EPYC, Intel Xeon).", "a search for a fragment's poses with the learned potential PET-MAD (109 atoms): 1,691 s on 16 vCPUs (AMD EPYC).", "a search for a step's saddles with the learned potential PET-MAD, 3 runs (109 to 114 atoms): 571 to 2,919 s each on 16 vCPUs (AMD EPYC, Intel Xeon).", "a search for a fragment's poses among spectators with the learned potential PET-MAD (114 atoms): 358 s on 16 vCPUs (AMD EPYC).", "rev-vdW-DF2 search for a saddle and its ends in our DFT code, with the learned potential PET-MAD choosing the steps (114 atoms): 1,778 s on 16 vCPUs (AMD EPYC).", "r²SCAN+rVV10 single point on a slab in our DFT code, with a search for lower electronic states, 2 runs (95 to 114 atoms): 143 to 258 s each on 16 vCPUs (AMD EPYC).", "optB88-vdW single point on a slab in our DFT code, with a search for lower electronic states, 2 runs (95 to 114 atoms): 57 to 193 s each on 16 vCPUs (AMD EPYC, Intel Xeon).", "RPBE single point on a slab in our DFT code, with a search for lower electronic states, 2 runs (95 to 114 atoms): 125 to 214 s each on 16 vCPUs (Intel Xeon).", "rev-vdW-DF2 force constants of an adsorbate by finite differences in our DFT code, 4 runs (114 atoms): 524 to 763 s each on 16 vCPUs (AMD EPYC)."]}